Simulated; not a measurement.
{"formula": "K3ErBi2S6", "space_group": "C2/m", "property": "band gap", "method": {"name": "HSE06, without phonons or spin–orbit coupling, but for the values that name the coupling", "program": "Our DFT code (and our DFT code for the ground state's spin–orbit coupling)", "known_error": "In our tests on 56 compounds of Tl, Pb or Bi, HSE06 without spin–orbit coupling missed the measured gap by 0.5 eV on average, and was usually too wide."}, "notes": ["Real 4f levels can lie within the gap, and absorb light below it.", "In our tests on 16 gaps under 4 eV, HSE06 with the coupling was 0.2 eV narrower than measured on average, and it can be 1 eV narrower in an ionic crystal.", "Coordinates of k are in the reciprocal axes of the conventional cell.", "The remaining notes are on the crystal's structure and ground state.", "Er is calculated as trivalent, with its 4f electrons held in the core, so their moment and levels are left out. Its PAW file is pslibrary's, regenerated with an added f projector that was set by agreement with VASP."], "structure": {"cell": {"a": 7.057, "b": 12.223, "c": 7.651, "beta": 107.92}, "sites": [["K", "2a", 0, 0, 0], ["K", "4g", 0, 0.3299, 0], ["Er", "2d", 0, 0.5, 0.5], ["Bi", "4h", 0, 0.1663, 0.5], ["S", "4i", 0.2471, 0, 0.7098], ["S", "8j", 0.2311, 0.3385, 0.7088]], "relaxed_in": "r²SCAN+rVV10", "starting_structure": "a calculated one from the Alexandria database"}, "values": {"band_gap_eV": 2.81, "gap_type": "indirect, but nearly direct", "valence_top_at": "zone-boundary point k = (0.5, 0.5, −0.5)", "conduction_bottom_at": "zone-boundary point k = (0, 0, 0.5)", "least_direct_gap_eV": 2.82, "least_direct_gap_at": "zone-boundary point k = (0, 0, 0.5)", "band_gap_with_spin_orbit_eV": 2.21, "least_direct_gap_with_spin_orbit_eV": 2.22}, "ground_state": {"method": "r²SCAN+rVV10", "program": "Our DFT code, and our DFT code for spin–orbit coupling", "energy_above_hull_meV_per_atom": 0, "band_gap_eV": 2.45, "band_gap_with_spin_orbit_eV": 1.85, "magnetic_order_without_4f_moments": "none"}, "notes_on_the_results": {"notes": ["The gap with spin–orbit coupling is HSE06's, less the 0.60 eV that the coupling takes from the gap in r²SCAN+rVV10 on this structure. That is only an estimate. The least direct gap with it is estimated in the same way. HSE06 itself wasn't run with the coupling, which the build that ran it can't add with 4f electrons in the core.", "The remaining notes are on the crystal's structure and ground state.", "The earlier builds can't add it with PAW files that hold 4f electrons in the core. The two runs' gaps are 1.84 eV with the coupling and 2.45 eV without it, and the gap that is given adds that change to the ground state's own."]}, "run_times": {"this_property": ["Our DFT code, HSE06 single point with band energies (12 atoms, 36 k-points, bands at 4 k-points): 98 s on 16 vCPUs (Intel Xeon)."]}}